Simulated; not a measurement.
{"formula": "BaZnBiF", "space_group": "P4/nmm", "property": "phonon spectrum", "method": {"name": "harmonic phonons by finite displacements in r²SCAN+rVV10", "program": "Our DFT code for the forces and phonopy 4.13 for the interpolation, with our own scripts for the force constants and sums", "known_error": "In our tests of r²SCAN, 11 of 136 crystals with a measured structure had an imaginary mode, and in 7 crystals whose lowest mode was at 20i to 73i cm⁻¹, VASP's lay within 9 cm⁻¹ of it."}, "notes": ["The force constants are from frozen waves at 6 distinct wavevectors, on a superlattice that is at least 9 Å across. The softest waves were calculated again with more k-points.", "The electrons are smeared by 0.15 eV, which weakens any anomaly that comes from the Fermi surface.", "The zone's boundary is listed only where a wave doubles the cell.", "In a metal an imaginary mode can depend on the functional: in our test on a compound without moments, one of about 70i cm⁻¹ in r²SCAN was a real 75 in PBEsol.", "The k-points can move a metal's low modes far: in our tests a denser mesh raised one by half in one metal, and made a large imaginary one real in another.", "The dispersion's lines are in the reciprocal axes of the conventional cell, and run from Γ up to the wave that doubles the primitive cell. A point with * is interpolated, which is least sure for the lowest branches, and can make a real mode imaginary. On a superlattice under 10 Å across, a low mode with * can be off by half or more, as one was in our test of HfVGe.", "A negative frequency is an imaginary one.", "The vibrations are calculated without spin–orbit coupling, which can shift them with such heavy atoms."], "caution": "Some of these results are doubtful; see the notes after them.", "values": {"has_imaginary_modes": true, "most_imaginary_frequency_cm-1": -23, "most_imaginary_at": "Z", "highest_frequency_cm-1": 264, "optical_frequencies_at_gamma_cm-1": [12, 12, 59, 65, 65, 93, 93, 98, 110, 110, 118, 118, 128, 128, 169, 199, 201, 201, 232, 232, 233], "frequencies_at_zone_boundary_cm-1": {"Z": [-23, -23, 33, 33, 37, 45, 62, 62, 92, 92, 102, 111, 111, 118, 118, 128, 128, 176, 197, 202, 202, 231, 231, 257], "X": [32, 32, 43, 43, 73, 73, 77, 77, 84, 84, 118, 118, 120, 120, 128, 128, 153, 153, 206, 206, 216, 216, 238, 238], "R": [43, 43, 45, 45, 57, 57, 76, 76, 88, 88, 120, 120, 121, 121, 128, 128, 153, 153, 203, 203, 216, 216, 241, 241], "M": [47, 47, 62, 62, 72, 72, 91, 91, 92, 92, 93, 93, 129, 129, 136, 136, 150, 150, 189, 189, 201, 201, 264, 264], "A": [50, 50, 61, 61, 71, 71, 77, 77, 93, 93, 106, 106, 126, 126, 136, 136, 151, 151, 189, 189, 202, 202, 261, 261]}, "dispersion_cm-1": {"(ζ, 0, 0)": {"ζ = 0": [0, 0, 0, 12, 12, 59, 65, 65, 93, 93, 98, 110, 110, 118, 118, 128, 128, 169, 199, 201, 201, 232, 232, 233], "ζ = 1/8*": [17, 18, 20, 27, 33, 59, 63, 66, 92, 99, 100, 107, 111, 116, 126, 128, 129, 168, 197, 202, 208, 228, 230, 235], "ζ = 1/4*": [29, 30, 31, 40, 49, 68, 68, 69, 89, 92, 109, 113, 114, 115, 126, 129, 137, 163, 197, 205, 219, 222, 227, 238], "ζ = 3/8*": [28, 38, 41, 42, 58, 71, 80, 81, 84, 85, 109, 117, 123, 124, 124, 126, 146, 158, 200, 210, 213, 222, 231, 239], "ζ = 1/2": [32, 32, 43, 43, 73, 73, 77, 77, 84, 84, 118, 118, 120, 120, 128, 128, 153, 153, 206, 206, 216, 216, 238, 238]}, "(ζ, ζ, 0)": {"ζ = 0": [0, 0, 0, 12, 12, 59, 65, 65, 93, 93, 98, 110, 110, 118, 118, 128, 128, 169, 199, 201, 201, 232, 232, 233], "ζ = 1/8*": [22, 26, 28, 38, 42, 58, 64, 67, 97, 99, 100, 100, 112, 122, 126, 127, 131, 166, 194, 206, 212, 226, 227, 238], "ζ = 1/4*": [29, 45, 49, 50, 61, 64, 74, 82, 91, 92, 102, 109, 117, 124, 133, 134, 136, 157, 190, 209, 212, 216, 235, 249], "ζ = 3/8*": [42, 48, 56, 59, 65, 75, 82, 84, 92, 96, 99, 102, 128, 132, 132, 132, 146, 151, 188, 197, 205, 205, 256, 259], "ζ = 1/2": [47, 47, 62, 62, 72, 72, 91, 91, 92, 92, 93, 93, 129, 129, 136, 136, 150, 150, 189, 189, 201, 201, 264, 264]}, "(0, 0, ζ)": {"ζ = 0": [0, 0, 0, 12, 12, 59, 65, 65, 93, 93, 98, 110, 110, 118, 118, 128, 128, 169, 199, 201, 201, 232, 232, 233], "ζ = 1/8*": [-14, -14, 11, 20, 20, 58, 65, 65, 93, 93, 99, 110, 110, 118, 118, 128, 128, 171, 199, 201, 201, 232, 232, 237], "ζ = 1/4*": [-19, -19, 22, 27, 27, 55, 64, 64, 93, 93, 100, 111, 111, 118, 118, 128, 128, 173, 198, 201, 201, 231, 231, 245], "ζ = 3/8*": [-22, -22, 31, 32, 32, 49, 63, 63, 92, 92, 101, 111, 111, 118, 118, 128, 128, 175, 198, 202, 202, 231, 231, 254], "ζ = 1/2": [-23, -23, 33, 33, 37, 45, 62, 62, 92, 92, 102, 111, 111, 118, 118, 128, 128, 176, 197, 202, 202, 231, 231, 257]}}, "density_of_states": {"bin_width_cm-1": 20, "percent_of_modes": [1, 6, 12, 11, 12, 11, 15, 5, 1, 5, 10, 5, 5, 0], "percent_imaginary": 0.4}, "mean_frequency_cm-1": null, "zero_point_energy_meV_per_atom": null, "vibrational_entropy_J_per_K_mol_atoms": null, "isochoric_heat_capacity_J_per_K_mol_atoms": null}, "structure": {"origin_choice": 2, "cell": {"a": 4.509, "c": 9.664}, "sites": [["Ba", "2c", 0.25, 0.25, 0.3545], ["Zn", "2a", 0.75, 0.25, 0], ["Bi", "2c", 0.25, 0.25, 0.8257], ["F", "2b", 0.75, 0.25, 0.5]], "relaxed_in": "r²SCAN+rVV10", "starting_structure": "a calculated one, made by putting other elements into a structure from the Materials Project or the Crystallography Open Database and relaxing it with the learned potential PET-OMat"}, "ground_state": {"method": "r²SCAN+rVV10", "program": "our DFT code", "energy_above_hull_meV_per_atom": 0, "magnetic_order": "none"}, "notes_on_the_results": {"notes": ["There are imaginary modes at 1 of the 6 wavevectors that were calculated. The lowest calculated mode is 23i cm⁻¹ at Z. It has 63% of its kinetic energy on Bi, 22% on Ba and 12% on Zn, and moves the atoms mostly perpendicular to c. Bi moves furthest. So the crystal, as calculated, would probably distort at 0 K, unless zero-point motion prevents it. Heat can make such a structure stable, which harmonic phonons can't show.", "The sums over the modes don't count as values, since they need every mode to be real. With every imaginary mode, which is 0.4% of all, taken as a real one of the same size, the sums over the zone give a mean frequency of 123 cm⁻¹, a zero-point energy of 22.9 meV per atom, and at 298 K an entropy of 42.7 and a heat capacity of 24.0 J/(K·mol of atoms). The lowest gap in the spectrum runs from 176 to 186 cm⁻¹.", "It's calculated as a metal, without LO–TO splitting, so if the real crystal has a gap, the top of each band of modes may be too low.", "The remaining notes are on the crystal's structure and ground state.", "The ground state's bands, in r²SCAN+rVV10, touch or overlap only slightly, and that functional can close a real gap.", "Spin–orbit coupling takes the ground state's density of states at the Fermi level from 0.07 to 0.05 per eV per atom."]}, "run_times": {"this_property": ["Our DFT code, r²SCAN+rVV10 single point (8 atoms, 512 k-points): 23 s on 4 vCPUs (AMD EPYC).", "Our DFT code, r²SCAN+rVV10 single point, 27 runs: from 14 s (8 atoms, 1,152 k-points) to 2.0 min (16 atoms, 576 k-points) on 16 vCPUs (AMD EPYC), summing to 21 min.", "phonopy, phonon spectrum and thermal properties from given force constants (8 atoms): 1 s on 4 vCPUs (AMD EPYC).", "phonopy, phonon density of states from given force constants (8 atoms): 2 s on 4 vCPUs (AMD EPYC).", "phonopy, phonon dispersion from given force constants (8 atoms): 2 s on 4 vCPUs (AMD EPYC).", "Together these used 5.6 vCPU-hours."]}}